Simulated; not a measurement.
{"material": "amorphous Zr₀.₈Ti₀.₂O₂ on GaN", "family": "amorphous insulators on GaN and silicon carbide", "design": {"channel": "GaN", "host": "Zr", "guest": "Ti", "share": 0.2, "nitrogen": 0}, "what": "one periodic stack of amorphous Zr₀.₈Ti₀.₂O₂ and GaN(0001), with two interfaces", "formula": "Ga120Ti7Zr28H18N120O79", "method": "Quenched from the melt with the learned potential PET-MAD, and partly relaxed in r²SCAN with the channel's inner planes held. The barriers use this stack's line-up, HSE06 edges for the channel, and dielectric-dependent PBE0 edges for the vibrating glass. The channel is two mirrored halves, whose backs are capped with hydrogen and face each other across a gap.", "check_against_measurements": {"summary": "Barriers for holes were compared with 18 photoemission values from three groups, mostly of simple oxides on GaN. A change of insulator within one group's values was 0.63 eV off, against 1.03 eV for predicting no change, but among the metal oxides alone it was hardly better than predicting no change. Barriers for electrons failed the same check (1.6 eV off, no better than no change), and oxynitrides, the interface's own dipole and the other properties are unchecked.", "properties": {"barrier for holes": {"bar": "missed, with an error in a change of 0.63 eV, where 0.5 was allowed and predicting no change gives 1.03", "least_change_taken_as_resolved": "0.65 eV"}}, "failed": {"barrier for electrons": "an error in a change of 1.63 eV, against a bar of 0.50 and 1.60 for predicting no change"}}, "known_limit": "Against 12 measured cases on GaN and SiC, ten of this method's conduction edges were within about 0.8 eV, as often high as low. MgO's was about 3 eV too low, and that of an oxide of Al and Ti 1.5 eV too high. So a change in the barrier for electrons between insulators was no better than predicting none.", "caveats": ["By our own rule, a cell is partly crystallised if its cations' strongest Bragg peak is over half a perfect crystal's. Glassy ones have 0.15 to 0.4 of it, and some lie between.", "The hybrid's gaps of these glasses can miss those of real films by about 2 eV either way. Silica's is 9.9 eV against a measured 8.9 (Afanas'ev and Stesmans, 2000), and MgO's barriers on GaN are 2.3 eV for holes and 0.1 for electrons, against a measured 1.2 and 2.8 (Supardan and colleagues, 2019)."], "against_photoemission": "This very pair wasn't compared. In the check's ZrO₂ on GaN, the insulator's conduction edge over the channel's valence edge is 0.32 eV below one group's measured value, and the barrier for holes is 0.75 eV above one group's measured value. This design may miss by another amount.", "quench_ps": 13.8, "partly_crystallised": false, "strongest_bragg_peak_of_the_cations": 0.295, "barriers_ev": {"electrons": 0.956, "holes": 1.172}, "r2scan_gap_at_one_k_point_ev": 2.424, "largest_force_left_ev_angstrom": 0.114, "structure_from_learned_potential": {"lattice_angstrom": [[9.567, 5.524, 0.0], [-9.567, 5.524, 0.0], [0.0, 0.0, 44.469]], "sites_fractional": [["Ga", 0.0002, 0.4982, 0.6305], ["Ga", 0.1698, 0.836, 0.6302], ["Ga", 0.0017, 0.9992, 0.6308], ["Ga", 0.1677, 0.3319, 0.6305], ["Ga", 0.3349, 0.6677, 0.6318], ["Ga", 0.3308, 0.1631, 0.6294], ["Ga", 0.5017, 0.5021, 0.631], ["Ga", 0.6665, 0.8301, 0.6316], ["Ga", 0.5071, 0.0014, 0.633], ["Ga", 0.6675, 0.3332, 0.6313], ["Ga", 0.8367, 0.6648, 0.6312], ["Ga", 0.8346, 0.1689, 0.6303], ["N", 0.1678, 0.6666, 0.6171], ["N", 0.3398, 0.9999, 0.6171], ["N", 0.165, 0.1642, 0.6154], ["N", 0.334, 0.5004, 0.6167], ["N", 0.5025, 0.8341, 0.6171], ["N", 0.4999, 0.3333, 0.6174], ["N", 0.6696, 0.6649, 0.6167], ["N", 0.8328, 0.9992, 0.6175], ["N", 0.668, 0.1672, 0.6165], ["N", 0.834, 0.4989, 0.6162], ["N", 0.0014, 0.8335, 0.6162], ["N", 0.0027, 0.3341, 0.6161], ["Ga", 0.1669, 0.6664, 0.5729], ["Ga", 0.3349, 0.9999, 0.5728], ["Ga", 0.166, 0.1661, 0.5721], ["Ga", 0.3335, 0.5002, 0.5728], ["Ga", 0.5003, 0.8337, 0.5732], ["Ga", 0.5004, 0.3338, 0.573], ["Ga", 0.6674, 0.6666, 0.5728], ["Ga", 0.833, 0.9998, 0.573], ["Ga", 0.6663, 0.1664, 0.5728], ["Ga", 0.8332, 0.4997, 0.5726], ["Ga", 1.0, 0.8334, 0.5725], ["Ga", 0.0006, 0.3335, 0.5724], ["N", 0.0, 0.5, 0.5582], ["N", 0.1667, 0.8333, 0.5582], ["N", 0.0, 0.0, 0.5582], ["N", 0.1667, 0.3333, 0.5582], ["N", 0.3333, 0.6667, 0.5582], ["N", 0.3333, 0.1667, 0.5582], ["N", 0.5, 0.5, 0.5582], ["N", 0.6667, 0.8333, 0.5582], ["N", 0.5, 0.0, 0.5582], ["N", 0.6667, 0.3333, 0.5582], ["N", 0.8333, 0.6667, 0.5582], ["N", 0.8333, 0.1667, 0.5582], ["Ga", 0.0, 0.5, 0.5141], ["Ga", 0.1667, 0.8333, 0.5141], ["Ga", 0.0, 0.0, 0.5141], ["Ga", 0.1667, 0.3333, 0.5141], ["Ga", 0.3333, 0.6667, 0.5141], ["Ga", 0.3333, 0.1667, 0.5141], ["Ga", 0.5, 0.5, 0.5141], ["Ga", 0.6667, 0.8333, 0.5141], ["Ga", 0.5, 0.0, 0.5141], ["Ga", 0.6667, 0.3333, 0.5141], ["Ga", 0.8333, 0.6667, 0.5141], ["Ga", 0.8333, 0.1667, 0.5141], ["N", 0.1667, 0.6667, 0.4997], ["N", 0.3333, 1.0, 0.4997], ["N", 0.1667, 0.1667, 0.4997], ["N", 0.3333, 0.5, 0.4997], ["N", 0.5, 0.8333, 0.4997], ["N", 0.5, 0.3333, 0.4997], ["N", 0.6667, 0.6667, 0.4997], ["N", 0.8333, 1.0, 0.4997], ["N", 0.6667, 0.1667, 0.4997], ["N", 0.8333, 0.5, 0.4997], ["N", 0.0, 0.8333, 0.4997], ["N", 1.0, 0.3333, 0.4997], ["Ga", 0.1667, 0.6667, 0.4557], ["Ga", 0.3333, 1.0, 0.4557], ["Ga", 0.1667, 0.1667, 0.4557], ["Ga", 0.3333, 0.5, 0.4557], ["Ga", 0.5, 0.8333, 0.4557], ["Ga", 0.5, 0.3333, 0.4557], ["Ga", 0.6667, 0.6667, 0.4557], ["Ga", 0.8333, 1.0, 0.4557], ["Ga", 0.6667, 0.1667, 0.4557], ["Ga", 0.8333, 0.5, 0.4557], ["Ga", 0.0, 0.8333, 0.4557], ["Ga", 1.0, 0.3333, 0.4557], ["N", 0.0, 0.5, 0.4413], ["N", 0.1667, 0.8333, 0.4413], ["N", 0.0, 0.0, 0.4413], ["N", 0.1667, 0.3333, 0.4413], ["N", 0.3333, 0.6667, 0.4413], ["N", 0.3333, 0.1667, 0.4413], ["N", 0.5, 0.5, 0.4413], ["N", 0.6667, 0.8333, 0.4413], ["N", 0.5, 0.0, 0.4413], ["N", 0.6667, 0.3333, 0.4413], ["N", 0.8333, 0.6667, 0.4413], ["N", 0.8333, 0.1667, 0.4413], ["Ga", 0.0, 0.5, 0.3973], ["Ga", 0.1667, 0.8333, 0.3973], ["Ga", 0.0, 0.0, 0.3973], ["Ga", 0.1667, 0.3333, 0.3973], ["Ga", 0.3333, 0.6667, 0.3973], ["Ga", 0.3333, 0.1667, 0.3973], ["Ga", 0.5, 0.5, 0.3973], ["Ga", 0.6667, 0.8333, 0.3973], ["Ga", 0.5, 0.0, 0.3973], ["Ga", 0.6667, 0.3333, 0.3973], ["Ga", 0.8333, 0.6667, 0.3973], ["Ga", 0.8333, 0.1667, 0.3973], ["N", 0.1667, 0.6667, 0.3829], ["N", 0.3333, 1.0, 0.3829], ["N", 0.1667, 0.1667, 0.3829], ["N", 0.3333, 0.5, 0.3829], ["N", 0.5, 0.8333, 0.3829], ["N", 0.5, 0.3333, 0.3829], ["N", 0.6667, 0.6667, 0.3829], ["N", 0.8333, 1.0, 0.3829], ["N", 0.6667, 0.1667, 0.3829], ["N", 0.8333, 0.5, 0.3829], ["N", 0.0, 0.8333, 0.3829], ["N", 1.0, 0.3333, 0.3829], ["H", 0.3333, 1.0, 0.36], ["H", 0.1667, 0.1667, 0.36], ["H", 0.3333, 0.5, 0.36], ["H", 0.5, 0.8333, 0.36], ["H", 0.6667, 0.6667, 0.36], ["H", 0.6667, 0.1667, 0.36], ["H", 0.8333, 0.5, 0.36], ["H", 0.0, 0.8333, 0.36], ["H", 1.0, 0.3333, 0.36], ["Ga", 0.001, 0.5005, 0.0022], ["Ga", 0.1715, 0.8354, 0.0016], ["Ga", 0.9992, 0.9977, 0.9995], ["Ga", 0.1647, 0.3326, 0.9979], ["Ga", 0.3375, 0.6686, 0.9987], ["Ga", 0.3356, 0.1735, 0.0003], ["Ga", 0.5023, 0.5015, 0.0005], ["Ga", 0.6682, 0.8346, 0.9991], ["Ga", 0.502, 0.0028, 0.0], ["Ga", 0.6684, 0.3341, 0.0016], ["Ga", 0.8349, 0.6673, 0.9998], ["Ga", 0.8347, 0.1663, 0.9995], ["N", 0.171, 0.6681, 0.0145], ["N", 0.3362, 0.0058, 0.0142], ["N", 0.1635, 0.1658, 0.0137], ["N", 0.3314, 0.4988, 0.0133], ["N", 0.5026, 0.8361, 0.0141], ["N", 0.5033, 0.3366, 0.0152], ["N", 0.6709, 0.6705, 0.0145], ["N", 0.8344, 0.9995, 0.014], ["N", 0.6688, 0.1669, 0.0144], ["N", 0.8344, 0.5019, 0.015], ["N", 0.0025, 0.8336, 0.0142], ["N", 0.0003, 0.3317, 0.0146], ["Ga", 0.168, 0.667, 0.0584], ["Ga", 0.3342, 0.0014, 0.0583], ["Ga", 0.1661, 0.1668, 0.0578], ["Ga", 0.3324, 0.4995, 0.0576], ["Ga", 0.5006, 0.8335, 0.058], ["Ga", 0.5007, 0.3341, 0.0587], ["Ga", 0.6675, 0.6676, 0.0582], ["Ga", 0.8335, 0.9998, 0.058], ["Ga", 0.6671, 0.1662, 0.0583], ["Ga", 0.8334, 0.5005, 0.0587], ["Ga", 1.0, 0.8334, 0.0583], ["Ga", 0.0002, 0.3323, 0.0583], ["N", 0.0, 0.5, 0.0728], ["N", 0.1667, 0.8333, 0.0728], ["N", 0.0, 0.0, 0.0728], ["N", 0.1667, 0.3333, 0.0728], ["N", 0.3333, 0.6667, 0.0728], ["N", 0.3333, 0.1667, 0.0728], ["N", 0.5, 0.5, 0.0728], ["N", 0.6667, 0.8333, 0.0728], ["N", 0.5, 0.0, 0.0728], ["N", 0.6667, 0.3333, 0.0728], ["N", 0.8333, 0.6667, 0.0728], ["N", 0.8333, 0.1667, 0.0728], ["Ga", 0.0, 0.5, 0.1168], ["Ga", 0.1667, 0.8333, 0.1168], ["Ga", 0.0, 0.0, 0.1168], ["Ga", 0.1667, 0.3333, 0.1168], ["Ga", 0.3333, 0.6667, 0.1168], ["Ga", 0.3333, 0.1667, 0.1168], ["Ga", 0.5, 0.5, 0.1168], ["Ga", 0.6667, 0.8333, 0.1168], ["Ga", 0.5, 0.0, 0.1168], ["Ga", 0.6667, 0.3333, 0.1168], ["Ga", 0.8333, 0.6667, 0.1168], ["Ga", 0.8333, 0.1667, 0.1168], ["N", 0.1667, 0.6667, 0.1312], ["N", 0.3333, 1.0, 0.1312], ["N", 0.1667, 0.1667, 0.1312], ["N", 0.3333, 0.5, 0.1312], ["N", 0.5, 0.8333, 0.1312], ["N", 0.5, 0.3333, 0.1312], ["N", 0.6667, 0.6667, 0.1312], ["N", 0.8333, 1.0, 0.1312], ["N", 0.6667, 0.1667, 0.1312], ["N", 0.8333, 0.5, 0.1312], ["N", 0.0, 0.8333, 0.1312], ["N", 1.0, 0.3333, 0.1312], ["Ga", 0.1667, 0.6667, 0.1752], ["Ga", 0.3333, 1.0, 0.1752], ["Ga", 0.1667, 0.1667, 0.1752], ["Ga", 0.3333, 0.5, 0.1752], ["Ga", 0.5, 0.8333, 0.1752], ["Ga", 0.5, 0.3333, 0.1752], ["Ga", 0.6667, 0.6667, 0.1752], ["Ga", 0.8333, 1.0, 0.1752], ["Ga", 0.6667, 0.1667, 0.1752], ["Ga", 0.8333, 0.5, 0.1752], ["Ga", 0.0, 0.8333, 0.1752], ["Ga", 1.0, 0.3333, 0.1752], ["N", 0.0, 0.5, 0.1896], ["N", 0.1667, 0.8333, 0.1896], ["N", 0.0, 0.0, 0.1896], ["N", 0.1667, 0.3333, 0.1896], ["N", 0.3333, 0.6667, 0.1896], ["N", 0.3333, 0.1667, 0.1896], ["N", 0.5, 0.5, 0.1896], ["N", 0.6667, 0.8333, 0.1896], ["N", 0.5, 0.0, 0.1896], ["N", 0.6667, 0.3333, 0.1896], ["N", 0.8333, 0.6667, 0.1896], ["N", 0.8333, 0.1667, 0.1896], ["Ga", 0.0, 0.5, 0.2336], ["Ga", 0.1667, 0.8333, 0.2336], ["Ga", 0.0, 0.0, 0.2336], ["Ga", 0.1667, 0.3333, 0.2336], ["Ga", 0.3333, 0.6667, 0.2336], ["Ga", 0.3333, 0.1667, 0.2336], ["Ga", 0.5, 0.5, 0.2336], ["Ga", 0.6667, 0.8333, 0.2336], ["Ga", 0.5, 0.0, 0.2336], ["Ga", 0.6667, 0.3333, 0.2336], ["Ga", 0.8333, 0.6667, 0.2336], ["Ga", 0.8333, 0.1667, 0.2336], ["N", 0.1667, 0.6667, 0.248], ["N", 0.3333, 1.0, 0.248], ["N", 0.1667, 0.1667, 0.248], ["N", 0.3333, 0.5, 0.248], ["N", 0.5, 0.8333, 0.248], ["N", 0.5, 0.3333, 0.248], ["N", 0.6667, 0.6667, 0.248], ["N", 0.8333, 1.0, 0.248], ["N", 0.6667, 0.1667, 0.248], ["N", 0.8333, 0.5, 0.248], ["N", 0.0, 0.8333, 0.248], ["N", 1.0, 0.3333, 0.248], ["H", 0.3333, 1.0, 0.2709], ["H", 0.1667, 0.1667, 0.2709], ["H", 0.3333, 0.5, 0.2709], ["H", 0.5, 0.8333, 0.2709], ["H", 0.6667, 0.6667, 0.2709], ["H", 0.6667, 0.1667, 0.2709], ["H", 0.8333, 0.5, 0.2709], ["H", 0.0, 0.8333, 0.2709], ["H", 1.0, 0.3333, 0.2709], ["O", 0.3635, 0.3993, 0.9083], ["Zr", 0.2587, 0.2295, 0.8166], ["Zr", 0.4846, 0.6688, 0.7004], ["O", 0.4761, 0.0034, 0.9015], ["Zr", 0.2073, 0.0109, 0.7056], ["O", 0.7458, 0.0464, 0.7847], ["O", 0.3413, 0.2315, 0.9613], ["O", 0.7029, 0.8376, 0.8998], ["O", 0.6971, 0.1751, 0.7294], ["O", 0.192, 0.6054, 0.8414], ["O", 0.1107, 0.5132, 0.906], ["O", 0.0036, 0.3108, 0.7272], ["O", 0.0666, 0.2219, 0.792], ["O", 0.3094, 0.9614, 0.8517], ["O", 0.9899, 0.9941, 0.6731], ["O", 0.4149, 0.2224, 0.7212], ["Zr", 0.7434, 0.4854, 0.9271], ["O", 0.1637, 0.8416, 0.6717], ["Zr", 0.1689, 0.9999, 0.8709], ["O", 0.7711, 0.0626, 0.8517], ["Zr", 0.6812, 0.3912, 0.8165], ["O", 0.6649, 0.7965, 0.6727], ["O", 0.4314, 0.7512, 0.9038], ["Zr", 0.8475, 0.008, 0.9299], ["Zr", 0.818, 0.3325, 0.6987], ["O", 0.3034, 0.1521, 0.6704], ["O", 0.0002, 0.4844, 0.9614], ["Zr", 0.8927, 0.0441, 0.8182], ["Ti", 0.8859, 0.2253, 0.8754], ["O", 0.1426, 0.3208, 0.9552], ["O", 0.7304, 0.0875, 0.9042], ["Ti", 0.4186, 0.9929, 0.8198], ["O", 0.8101, 0.836, 0.8378], ["O", 0.2296, 0.0127, 0.7523], ["Zr", 0.0672, 0.6156, 0.8743], ["O", 0.541, 0.7203, 0.7894], ["Zr", 0.6888, 0.853, 0.7608], ["O", 0.0779, 0.0204, 0.8284], ["Zr", 0.0242, 0.8198, 0.9323], ["O", 0.6001, 0.3108, 0.7737], ["Zr", 0.9471, 0.7892, 0.8083], ["O", 0.3415, 0.8293, 0.7975], ["O", 0.8549, 0.6644, 0.9577], ["O", 0.4946, 0.0127, 0.958], ["Zr", 0.4183, 0.6601, 0.8253], ["O", 0.9795, 0.9691, 0.9569], ["Zr", 0.5843, 0.9166, 0.8794], ["O", 0.4894, 0.3588, 0.8268], ["Zr", 0.4936, 0.4147, 0.8723], ["O", 0.8593, 0.6744, 0.6729], ["O", 0.2782, 0.4371, 0.821], ["Zr", 0.1675, 0.3481, 0.754], ["O", 0.8255, 0.5804, 0.7962], ["O", 0.8695, 0.8925, 0.7832], ["O", 0.4865, 0.5032, 0.6734], ["O", 0.0138, 0.8339, 0.7183], ["Ti", 0.676, 0.1704, 0.7762], ["O", 0.7115, 0.5133, 0.8555], ["O", 0.1843, 0.8393, 0.9596], ["O", 0.6761, 0.8449, 0.9565], ["Zr", 0.9691, 0.545, 0.7668], ["Zr", 0.5345, 0.6717, 0.9307], ["O", 0.1988, 0.075, 0.9139], ["Ti", 0.0117, 0.3771, 0.9335], ["O", 0.3694, 0.6998, 0.9576], ["O", 0.8443, 0.9847, 0.7232], ["O", 0.3563, 0.6785, 0.6728], ["O", 0.3427, 0.1015, 0.8028], ["Zr", 0.0336, 0.6734, 0.6969], ["O", 0.342, 0.9345, 0.7144], ["Zr", 0.2667, 0.8544, 0.7589], ["O", 0.3249, 0.298, 0.7724], ["Zr", 0.9833, 0.155, 0.6989], ["O", 0.9572, 0.8937, 0.8968], ["O", 0.1731, 0.8076, 0.9017], ["O", 0.6733, 0.3311, 0.9599], ["O", 0.9951, 0.7491, 0.8506], ["O", 0.9895, 0.4987, 0.6725], ["Ti", 0.2482, 0.25, 0.9312], ["O", 0.6824, 0.3325, 0.6722], ["O", 0.8341, 0.1533, 0.9577], ["O", 0.2933, 0.2113, 0.8617], ["Ti", 0.5329, 0.0085, 0.7137], ["O", 0.4942, 0.8652, 0.8402], ["Zr", 0.0784, 0.4072, 0.8213], ["O", 0.9327, 0.4043, 0.855], ["O", 0.848, 0.3513, 0.7905], ["O", 0.0161, 0.2281, 0.8462], ["O", 0.5349, 0.8506, 0.7281], ["O", 0.5133, 0.6074, 0.8568], ["Zr", 0.8316, 0.8151, 0.6996], ["O", 0.5274, 0.5416, 0.9608], ["O", 0.1219, 0.4886, 0.7778], ["O", 0.6086, 0.162, 0.8178], ["Zr", 0.3412, 0.3308, 0.6958], ["O", 0.5483, 0.0153, 0.6741], ["O", 0.8741, 0.5044, 0.7268], ["Zr", 0.7933, 0.7198, 0.8735], ["O", 0.8351, 0.3408, 0.9135], ["O", 0.9097, 0.6321, 0.9033], ["Ti", 0.4111, 0.195, 0.7622], ["O", 0.1415, 0.6727, 0.7346], ["O", 0.1596, 0.1861, 0.7221], ["Zr", 0.3444, 0.8435, 0.9309], ["O", 0.1672, 0.3066, 0.6716], ["O", 0.3395, 0.4812, 0.7249], ["O", 0.0766, 0.7523, 0.783], ["O", 0.8585, 0.1976, 0.6719], ["O", 0.4891, 0.0449, 0.7632], ["O", 0.5833, 0.313, 0.9034], ["Zr", 0.626, 0.173, 0.9268], ["O", 0.6709, 0.7072, 0.7291], ["O", 0.9899, 0.2021, 0.9062], ["O", 0.6441, 0.5822, 0.9066]]}, "structure_after_r2scan": {"lattice_angstrom": [[9.567, 5.524, 0.0], [-9.567, 5.524, 0.0], [0.0, 0.0, 44.469]], "sites_fractional": [["Ga", 0.9958, 0.4984, 0.6307], ["Ga", 0.165, 0.8359, 0.6303], ["Ga", 0.9975, 0.9993, 0.6311], ["Ga", 0.1628, 0.3317, 0.6302], ["Ga", 0.3303, 0.6679, 0.6312], ["Ga", 0.3264, 0.1636, 0.6296], ["Ga", 0.4968, 0.502, 0.6313], ["Ga", 0.6619, 0.8299, 0.6314], ["Ga", 0.502, 0.0016, 0.6327], ["Ga", 0.6631, 0.3336, 0.631], ["Ga", 0.8318, 0.6651, 0.6312], ["Ga", 0.8299, 0.1692, 0.6301], ["N", 0.1632, 0.6669, 0.617], ["N", 0.335, 0.0002, 0.6171], ["N", 0.1608, 0.1641, 0.6153], ["N", 0.33, 0.5004, 0.6166], ["N", 0.4987, 0.8347, 0.617], ["N", 0.4953, 0.3335, 0.6174], ["N", 0.6649, 0.6648, 0.6167], ["N", 0.8291, 0.9996, 0.6176], ["N", 0.6637, 0.1673, 0.6163], ["N", 0.8303, 0.4995, 0.6162], ["N", 0.997, 0.8339, 0.6162], ["N", 0.9981, 0.3345, 0.6161], ["Ga", 0.1663, 0.6665, 0.5729], ["Ga", 0.3343, 0.9999, 0.5729], ["Ga", 0.1655, 0.1661, 0.5721], ["Ga", 0.333, 0.5002, 0.5728], ["Ga", 0.5001, 0.834, 0.5731], ["Ga", 0.4997, 0.3338, 0.573], ["Ga", 0.6666, 0.6663, 0.5728], ["Ga", 0.8328, 0.9998, 0.5731], ["Ga", 0.666, 0.1665, 0.5727], ["Ga", 0.833, 0.5001, 0.5726], ["Ga", 0.9994, 0.8335, 0.5726], ["Ga", 0.0001, 0.3338, 0.5724], ["N", 0.0, 0.5, 0.5582], ["N", 0.1667, 0.8333, 0.5582], ["N", 0.0, 0.0, 0.5582], ["N", 0.1667, 0.3333, 0.5582], ["N", 0.3333, 0.6667, 0.5582], ["N", 0.3333, 0.1667, 0.5582], ["N", 0.5, 0.5, 0.5582], ["N", 0.6667, 0.8333, 0.5582], ["N", 0.5, 0.0, 0.5582], ["N", 0.6667, 0.3333, 0.5582], ["N", 0.8333, 0.6667, 0.5582], ["N", 0.8333, 0.1667, 0.5582], ["Ga", 0.0, 0.5, 0.5141], ["Ga", 0.1667, 0.8333, 0.5141], ["Ga", 0.0, 0.0, 0.5141], ["Ga", 0.1667, 0.3333, 0.5141], ["Ga", 0.3333, 0.6667, 0.5141], ["Ga", 0.3333, 0.1667, 0.5141], ["Ga", 0.5, 0.5, 0.5141], ["Ga", 0.6667, 0.8333, 0.5141], ["Ga", 0.5, 0.0, 0.5141], ["Ga", 0.6667, 0.3333, 0.5141], ["Ga", 0.8333, 0.6667, 0.5141], ["Ga", 0.8333, 0.1667, 0.5141], ["N", 0.1667, 0.6667, 0.4997], ["N", 0.3333, 1.0, 0.4997], ["N", 0.1667, 0.1667, 0.4997], ["N", 0.3333, 0.5, 0.4997], ["N", 0.5, 0.8333, 0.4997], ["N", 0.5, 0.3333, 0.4997], ["N", 0.6667, 0.6667, 0.4997], ["N", 0.8333, 1.0, 0.4997], ["N", 0.6667, 0.1667, 0.4997], ["N", 0.8333, 0.5, 0.4997], ["N", 0.0, 0.8333, 0.4997], ["N", 1.0, 0.3333, 0.4997], ["Ga", 0.1667, 0.6667, 0.4557], ["Ga", 0.3333, 1.0, 0.4557], ["Ga", 0.1667, 0.1667, 0.4557], ["Ga", 0.3333, 0.5, 0.4557], ["Ga", 0.5, 0.8333, 0.4557], ["Ga", 0.5, 0.3333, 0.4557], ["Ga", 0.6667, 0.6667, 0.4557], ["Ga", 0.8333, 1.0, 0.4557], ["Ga", 0.6667, 0.1667, 0.4557], ["Ga", 0.8333, 0.5, 0.4557], ["Ga", 0.0, 0.8333, 0.4557], ["Ga", 1.0, 0.3333, 0.4557], ["N", 0.0, 0.5, 0.4413], ["N", 0.1667, 0.8333, 0.4413], ["N", 0.0, 0.0, 0.4413], ["N", 0.1667, 0.3333, 0.4413], ["N", 0.3333, 0.6667, 0.4413], ["N", 0.3333, 0.1667, 0.4413], ["N", 0.5, 0.5, 0.4413], ["N", 0.6667, 0.8333, 0.4413], ["N", 0.5, 0.0, 0.4413], ["N", 0.6667, 0.3333, 0.4413], ["N", 0.8333, 0.6667, 0.4413], ["N", 0.8333, 0.1667, 0.4413], ["Ga", 0.0, 0.5, 0.3973], ["Ga", 0.1667, 0.8333, 0.3973], ["Ga", 0.0, 0.0, 0.3973], ["Ga", 0.1667, 0.3333, 0.3973], ["Ga", 0.3333, 0.6667, 0.3973], ["Ga", 0.3333, 0.1667, 0.3973], ["Ga", 0.5, 0.5, 0.3973], ["Ga", 0.6667, 0.8333, 0.3973], ["Ga", 0.5, 0.0, 0.3973], ["Ga", 0.6667, 0.3333, 0.3973], ["Ga", 0.8333, 0.6667, 0.3973], ["Ga", 0.8333, 0.1667, 0.3973], ["N", 0.1667, 0.6667, 0.3829], ["N", 0.3333, 1.0, 0.3829], ["N", 0.1667, 0.1667, 0.3829], ["N", 0.3333, 0.5, 0.3829], ["N", 0.5, 0.8333, 0.3829], ["N", 0.5, 0.3333, 0.3829], ["N", 0.6667, 0.6667, 0.3829], ["N", 0.8333, 1.0, 0.3829], ["N", 0.6667, 0.1667, 0.3829], ["N", 0.8333, 0.5, 0.3829], ["N", 0.0, 0.8333, 0.3829], ["N", 1.0, 0.3333, 0.3829], ["H", 0.3333, 1.0, 0.36], ["H", 0.1667, 0.1667, 0.36], ["H", 0.3333, 0.5, 0.36], ["H", 0.5, 0.8333, 0.36], ["H", 0.6667, 0.6667, 0.36], ["H", 0.6667, 0.1667, 0.36], ["H", 0.8333, 0.5, 0.36], ["H", 0.0, 0.8333, 0.36], ["H", 1.0, 0.3333, 0.36], ["Ga", 0.0017, 0.4985, 0.0011], ["Ga", 0.1713, 0.8354, 0.0017], ["Ga", 0.9991, 0.9956, 0.9992], ["Ga", 0.1647, 0.3305, 0.9978], ["Ga", 0.3374, 0.6679, 0.9991], ["Ga", 0.3369, 0.1734, 0.0001], ["Ga", 0.5071, 0.5002, 0.9993], ["Ga", 0.6683, 0.8341, 0.9997], ["Ga", 0.5015, 0.0017, 0.9999], ["Ga", 0.6708, 0.3324, 0.002], ["Ga", 0.8363, 0.6666, 0.0011], ["Ga", 0.8356, 0.1642, 0.9993], ["N", 0.1708, 0.6669, 0.0143], ["N", 0.3365, 0.0056, 0.0143], ["N", 0.1644, 0.1647, 0.0135], ["N", 0.3355, 0.4976, 0.0122], ["N", 0.5024, 0.8352, 0.0143], ["N", 0.5053, 0.336, 0.0152], ["N", 0.6704, 0.6692, 0.0146], ["N", 0.835, 0.9981, 0.0143], ["N", 0.6698, 0.1647, 0.0145], ["N", 0.8367, 0.5005, 0.0153], ["N", 0.0033, 0.8332, 0.0148], ["N", 0.0014, 0.3306, 0.0145], ["Ga", 0.1675, 0.6665, 0.0583], ["Ga", 0.3342, 0.0014, 0.0583], ["Ga", 0.1658, 0.1665, 0.0577], ["Ga", 0.3333, 0.4993, 0.0572], ["Ga", 0.5005, 0.8337, 0.0581], ["Ga", 0.5006, 0.334, 0.0586], ["Ga", 0.6671, 0.6672, 0.0583], ["Ga", 0.8336, 0.9998, 0.0581], ["Ga", 0.6673, 0.166, 0.0583], ["Ga", 0.8339, 0.5003, 0.0588], ["Ga", 0.0003, 0.8337, 0.0585], ["Ga", 0.0002, 0.3323, 0.0581], ["N", 0.0, 0.5, 0.0728], ["N", 0.1667, 0.8333, 0.0728], ["N", 0.0, 0.0, 0.0728], ["N", 0.1667, 0.3333, 0.0728], ["N", 0.3333, 0.6667, 0.0728], ["N", 0.3333, 0.1667, 0.0728], ["N", 0.5, 0.5, 0.0728], ["N", 0.6667, 0.8333, 0.0728], ["N", 0.5, 0.0, 0.0728], ["N", 0.6667, 0.3333, 0.0728], ["N", 0.8333, 0.6667, 0.0728], ["N", 0.8333, 0.1667, 0.0728], ["Ga", 0.0, 0.5, 0.1168], ["Ga", 0.1667, 0.8333, 0.1168], ["Ga", 0.0, 0.0, 0.1168], ["Ga", 0.1667, 0.3333, 0.1168], ["Ga", 0.3333, 0.6667, 0.1168], ["Ga", 0.3333, 0.1667, 0.1168], ["Ga", 0.5, 0.5, 0.1168], ["Ga", 0.6667, 0.8333, 0.1168], ["Ga", 0.5, 0.0, 0.1168], ["Ga", 0.6667, 0.3333, 0.1168], ["Ga", 0.8333, 0.6667, 0.1168], ["Ga", 0.8333, 0.1667, 0.1168], ["N", 0.1667, 0.6667, 0.1312], ["N", 0.3333, 1.0, 0.1312], ["N", 0.1667, 0.1667, 0.1312], ["N", 0.3333, 0.5, 0.1312], ["N", 0.5, 0.8333, 0.1312], ["N", 0.5, 0.3333, 0.1312], ["N", 0.6667, 0.6667, 0.1312], ["N", 0.8333, 1.0, 0.1312], ["N", 0.6667, 0.1667, 0.1312], ["N", 0.8333, 0.5, 0.1312], ["N", 0.0, 0.8333, 0.1312], ["N", 1.0, 0.3333, 0.1312], ["Ga", 0.1667, 0.6667, 0.1752], ["Ga", 0.3333, 1.0, 0.1752], ["Ga", 0.1667, 0.1667, 0.1752], ["Ga", 0.3333, 0.5, 0.1752], ["Ga", 0.5, 0.8333, 0.1752], ["Ga", 0.5, 0.3333, 0.1752], ["Ga", 0.6667, 0.6667, 0.1752], ["Ga", 0.8333, 1.0, 0.1752], ["Ga", 0.6667, 0.1667, 0.1752], ["Ga", 0.8333, 0.5, 0.1752], ["Ga", 0.0, 0.8333, 0.1752], ["Ga", 1.0, 0.3333, 0.1752], ["N", 0.0, 0.5, 0.1896], ["N", 0.1667, 0.8333, 0.1896], ["N", 0.0, 0.0, 0.1896], ["N", 0.1667, 0.3333, 0.1896], ["N", 0.3333, 0.6667, 0.1896], ["N", 0.3333, 0.1667, 0.1896], ["N", 0.5, 0.5, 0.1896], ["N", 0.6667, 0.8333, 0.1896], ["N", 0.5, 0.0, 0.1896], ["N", 0.6667, 0.3333, 0.1896], ["N", 0.8333, 0.6667, 0.1896], ["N", 0.8333, 0.1667, 0.1896], ["Ga", 0.0, 0.5, 0.2336], ["Ga", 0.1667, 0.8333, 0.2336], ["Ga", 0.0, 0.0, 0.2336], ["Ga", 0.1667, 0.3333, 0.2336], ["Ga", 0.3333, 0.6667, 0.2336], ["Ga", 0.3333, 0.1667, 0.2336], ["Ga", 0.5, 0.5, 0.2336], ["Ga", 0.6667, 0.8333, 0.2336], ["Ga", 0.5, 0.0, 0.2336], ["Ga", 0.6667, 0.3333, 0.2336], ["Ga", 0.8333, 0.6667, 0.2336], ["Ga", 0.8333, 0.1667, 0.2336], ["N", 0.1667, 0.6667, 0.248], ["N", 0.3333, 1.0, 0.248], ["N", 0.1667, 0.1667, 0.248], ["N", 0.3333, 0.5, 0.248], ["N", 0.5, 0.8333, 0.248], ["N", 0.5, 0.3333, 0.248], ["N", 0.6667, 0.6667, 0.248], ["N", 0.8333, 1.0, 0.248], ["N", 0.6667, 0.1667, 0.248], ["N", 0.8333, 0.5, 0.248], ["N", 0.0, 0.8333, 0.248], ["N", 1.0, 0.3333, 0.248], ["H", 0.3333, 1.0, 0.2709], ["H", 0.1667, 0.1667, 0.2709], ["H", 0.3333, 0.5, 0.2709], ["H", 0.5, 0.8333, 0.2709], ["H", 0.6667, 0.6667, 0.2709], ["H", 0.6667, 0.1667, 0.2709], ["H", 0.8333, 0.5, 0.2709], ["H", 0.0, 0.8333, 0.2709], ["H", 1.0, 0.3333, 0.2709], ["O", 0.355, 0.4117, 0.9086], ["Zr", 0.2289, 0.2348, 0.815], ["Zr", 0.4703, 0.6693, 0.7001], ["O", 0.4676, 0.9964, 0.9017], ["Zr", 0.1886, 0.0117, 0.7048], ["O", 0.7236, 0.0476, 0.7845], ["O", 0.3487, 0.2379, 0.9614], ["O", 0.6927, 0.83, 0.9006], ["O", 0.6783, 0.176, 0.7296], ["O", 0.1507, 0.6005, 0.8395], ["O", 0.1013, 0.4966, 0.9032], ["O", 0.9864, 0.3107, 0.726], ["O", 0.0403, 0.2222, 0.7905], ["O", 0.291, 0.9785, 0.8543], ["O", 0.9821, 0.9933, 0.6736], ["O", 0.399, 0.2246, 0.7214], ["Zr", 0.6904, 0.4841, 0.9317], ["O", 0.1501, 0.8413, 0.6715], ["Zr", 0.1526, 0.0227, 0.8709], ["O", 0.7509, 0.0591, 0.8515], ["Zr", 0.6515, 0.3909, 0.8162], ["O", 0.6534, 0.7963, 0.6726], ["O", 0.4222, 0.7451, 0.9044], ["Zr", 0.8442, 0.0012, 0.9294], ["Zr", 0.8052, 0.3312, 0.6987], ["O", 0.2928, 0.1536, 0.6703], ["O", 0.0039, 0.4784, 0.9606], ["Zr", 0.8705, 0.0408, 0.818], ["Ti", 0.8702, 0.2169, 0.8769], ["O", 0.1406, 0.3145, 0.9553], ["O", 0.7183, 0.0706, 0.905], ["Ti", 0.3968, 0.0004, 0.8218], ["O", 0.7952, 0.8376, 0.8396], ["O", 0.21, 0.0174, 0.7517], ["Zr", 0.0338, 0.5963, 0.8758], ["O", 0.5066, 0.7286, 0.7872], ["Zr", 0.6658, 0.8533, 0.7605], ["O", 0.0569, 0.0237, 0.8274], ["Zr", 0.0113, 0.8038, 0.9329], ["O", 0.5806, 0.3109, 0.7731], ["Zr", 0.9204, 0.7824, 0.8093], ["O", 0.314, 0.8294, 0.7992], ["O", 0.8523, 0.6598, 0.9595], ["O", 0.4896, 0.0071, 0.9583], ["Zr", 0.3691, 0.6731, 0.8209], ["O", 0.9744, 0.9608, 0.9574], ["Zr", 0.5711, 0.9075, 0.8787], ["O", 0.4602, 0.3655, 0.8237], ["Zr", 0.4602, 0.448, 0.8664], ["O", 0.847, 0.6746, 0.6728], ["O", 0.248, 0.4416, 0.8185], ["Zr", 0.1497, 0.3549, 0.7536], ["O", 0.8027, 0.5771, 0.7953], ["O", 0.8387, 0.8839, 0.7841], ["O", 0.4741, 0.5028, 0.6734], ["O", 0.9982, 0.8321, 0.7184], ["Ti", 0.6555, 0.1718, 0.7759], ["O", 0.6749, 0.5192, 0.853], ["O", 0.1789, 0.8391, 0.9599], ["O", 0.6701, 0.8358, 0.9573], ["Zr", 0.9487, 0.5487, 0.7666], ["Zr", 0.5253, 0.673, 0.9312], ["O", 0.2006, 0.0889, 0.9132], ["Ti", 0.0085, 0.3679, 0.9324], ["O", 0.3659, 0.6923, 0.9579], ["O", 0.8288, 0.9836, 0.7228], ["O", 0.3433, 0.6786, 0.6722], ["O", 0.3194, 0.1027, 0.8027], ["Zr", 0.0203, 0.673, 0.6967], ["O", 0.3229, 0.9354, 0.7148], ["Zr", 0.2444, 0.8593, 0.7596], ["O", 0.3011, 0.2988, 0.7713], ["Zr", 0.9686, 0.1525, 0.6987], ["O", 0.9519, 0.8935, 0.8985], ["O", 0.1521, 0.7791, 0.904], ["O", 0.6759, 0.3296, 0.9607], ["O", 0.9664, 0.7347, 0.8509], ["O", 0.9795, 0.4992, 0.6726], ["Ti", 0.2531, 0.2584, 0.9317], ["O", 0.6723, 0.3338, 0.6719], ["O", 0.8343, 0.1472, 0.9579], ["O", 0.2664, 0.2305, 0.8603], ["Ti", 0.5133, 0.0092, 0.7135], ["O", 0.4668, 0.8741, 0.841], ["Zr", 0.0391, 0.3987, 0.82], ["O", 0.9024, 0.3924, 0.8552], ["O", 0.8318, 0.3518, 0.791], ["O", 0.998, 0.2267, 0.8453], ["O", 0.5186, 0.8525, 0.7268], ["O", 0.4697, 0.6245, 0.8535], ["Zr", 0.8161, 0.8123, 0.7002], ["O", 0.5531, 0.5313, 0.9584], ["O", 0.1004, 0.4922, 0.7767], ["O", 0.5841, 0.1664, 0.8182], ["Zr", 0.3265, 0.332, 0.6959], ["O", 0.5323, 0.0163, 0.6741], ["O", 0.8595, 0.5046, 0.7261], ["Zr", 0.7848, 0.7189, 0.8749], ["O", 0.8376, 0.318, 0.9118], ["O", 0.8725, 0.6165, 0.9046], ["Ti", 0.3896, 0.1963, 0.7623], ["O", 0.1253, 0.6779, 0.7352], ["O", 0.1443, 0.1876, 0.7215], ["Zr", 0.3363, 0.8397, 0.9306], ["O", 0.1542, 0.3059, 0.6711], ["O", 0.3225, 0.484, 0.7241], ["O", 0.053, 0.7562, 0.7827], ["O", 0.8445, 0.1961, 0.6717], ["O", 0.4691, 0.0451, 0.7635], ["O", 0.5861, 0.3093, 0.9069], ["Zr", 0.6267, 0.172, 0.9274], ["O", 0.6533, 0.7072, 0.7293], ["O", 0.9812, 0.1856, 0.9052], ["O", 0.6119, 0.5791, 0.9026]]}, "definitions": "The barrier for holes is the channel's valence edge less the insulator's, and that for electrons is the insulator's conduction edge less the channel's. By our own rule, the glass's valence edge passes over one filled level for every 20 anions, which in oxides usually puts it 0.2 to 0.7 eV under the highest, and with nitrogen can put it further. Its conduction edge passes over up to as many empty levels that are spread over fewer than ten atoms.", "run_times": ["r²SCAN and HSE06 on the channel's crystal (4 atoms): 11 s on 16 vCPUs (Intel Xeon).", "melt, quench and vibrations of the glass with PET-MAD, 6 runs (105 atoms): 2,358 to 2,592 s each on 4 vCPUs (AMD EPYC).", "r²SCAN relaxation of the glass in the DFT code, 6 runs (105 atoms): 241 to 847 s each on 16 vCPUs (AMD EPYC, Intel Xeon).", "levels of the glass in the DFT code, once with HSE06 and twice with dielectric-dependent PBE0, 6 runs (105 atoms): 270 to 961 s each on 16 vCPUs (AMD EPYC, Intel Xeon).", "melt and quench of the insulator on the channel with PET-MAD, 10 runs (282 atoms): 714 to 2,606 s each on 16 vCPUs (AMD EPYC, Intel Xeon).", "r²SCAN relaxation of the stack in the DFT code, 10 runs (372 atoms): 401 to 894 s each on 16 vCPUs (AMD EPYC, Intel Xeon)."]}